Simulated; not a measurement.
{"formula": "AgTaMoO6", "space_group": "P-31c", "property": "effective masses", "method": {"name": "r²SCAN without spin–orbit coupling or phonons, as the bare bands' conductivity masses, averaged over each edge's carriers at 300 K", "program": "The DFT code and BoltzTraP2 26.3.1"}, "notes": ["A carrier's mass is the harmonic mean over directions.", "The distance to the next band is the least at one k-point, among the states within 0.1 eV of the edge.", "Spin–orbit coupling on its heavy atoms can change the masses markedly.", "Coordinates of k are in the reciprocal axes of the conventional cell.", "The remaining notes are on the crystal's structure and ground state.", "r²SCAN puts Cu's and Ag's filled d levels too high, so such a compound's gap is typically 0.8 to 1.5 eV too narrow, and can close."], "caution": "Some of these results are doubtful; see the notes after them.", "structure": {"cell": {"a": 5.22, "c": 9.904}, "sites": [["Ag", "2b", 0, 0, 0], ["Ta", "2c", "1/3", "2/3", 0.25], ["Mo", "2d", "2/3", "1/3", 0.25], ["O", "12i", 0.0088, 0.3844, 0.6415]], "relaxed_in": "r²SCAN", "starting_structure": "a calculated one from the Alexandria database"}, "values": {"electron_mass_mₑ": 1.9, "electron_masses_by_direction_mₑ": {"in the ab plane": 1.6, "along c": 2.7}, "electron_density_of_states_mass_mₑ": 2.9, "effective_density_of_conduction_states_at_300_K_per_cm3": 1.3e+20, "conduction_bottom_at": "near k = (0.33, 0.33, 0.48)", "distance_to_the_next_conduction_band_eV": 0.06, "hole_mass_mₑ": 1.1, "hole_masses_by_direction_mₑ": {"in the ab plane": 1.4, "along c": 0.77}, "hole_density_of_states_mass_mₑ": 2.6, "effective_density_of_valence_states_at_300_K_per_cm3": 1.1e+20, "valence_top_at": "M", "distance_to_the_next_valence_band_eV": 0.21}, "ground_state": {"method": "r²SCAN", "program": "dft", "energy_above_hull_meV_per_atom": 95, "magnetic_order": "none"}, "notes_on_the_results": {"notes": ["The gap of these bands, 1.17 eV, is well under HSE06's with spin–orbit coupling, 2.05, so their edges may be other states than the real ones, or have other shapes."], "on_the_method": {"known_error": "These bands' gap is far from HSE06's, which our tests don't cover, and a light band's mass can then be off by a factor of two or more."}}, "run_times": {"this_property": ["r²SCAN single point with band energies, 2 runs (18 atoms, 48 k-points): 7 s (bands at 1 k-point) and 13 s (bands at 40 k-points) on 4 vCPUs (AMD EPYC).", "r²SCAN single point with band energies, 4 runs (18 atoms, 48 k-points): from 7 s (bands at 97 k-points) to 27 s (bands at 320 k-points) on 16 vCPUs (AMD EPYC), summing to 71 s.", "BoltzTraP2, band interpolation and Boltzmann transport (18 atoms, 7 bands, 278 irreducible k-points): 8 s on 4 vCPUs (AMD EPYC).", "Together these used 21 vCPU-minutes."]}}